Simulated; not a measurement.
{"formula": "Ca2Rh5Si4", "space_group": "Fmmm", "property": "electric field gradients and quadrupole couplings", "method": {"name": "r²SCAN", "program": "dft", "known_error": "In our tests on 74 crystals, 83 quadrupole couplings of various elements lay typically 10% from the measured ones, and within 25% four times in five, though small ones can be far off."}, "notes": ["The gradients are for atoms at rest. Vzz is the tensor's principal value of largest size. A coupling is the size of eQVzz/h, for the isotope's tabulated quadrupole moment Q (Stone, IAEA, INDC(NDS)-0833, 2021). A site's number counts its element's sites in the structure's order."], "caution": "Some of these results are doubtful; see the notes after them.", "values": {"sites": {"Ca": {"Vzz_1e21_V_per_m2": 1.67, "asymmetry": 0.73, "Vzz_axis": "along c (towards a neighbouring Ca)", "isotope": "43Ca", "quadrupole_coupling_size_MHz": 1.64, "highest_NQR_line_MHz": 0.333}, "Rh1": {"Vzz_1e21_V_per_m2": 1.66, "asymmetry": 0.98}, "Rh2": {"Vzz_1e21_V_per_m2": 5.74, "asymmetry": 0.33}, "Rh3": {"Vzz_1e21_V_per_m2": -5.19, "asymmetry": 0.12}, "Si": {"Vzz_1e21_V_per_m2": -4.46, "asymmetry": 0.81}}}, "structure": {"cell": {"a": 5.647, "b": 9.778, "c": 13.563}, "sites": [["Ca", "8i", 0, 0, 0.3716], ["Rh", "4a", 0, 0, 0], ["Rh", "8e", 0.25, 0.25, 0], ["Rh", "8f", 0.25, 0.25, 0.25], ["Si", "16m", 0, 0.1574, 0.1301]], "relaxed_in": "r²SCAN", "starting_structure": "a calculated one from the Alexandria database"}, "ground_state": {"method": "r²SCAN", "program": "dft", "energy_above_hull_meV_per_atom": 80, "magnetic_order": "none"}, "notes_on_the_results": {"notes": ["At Rh1, Rh2, Rh3 and Si, a coarser mesh of k-points may change the gradient by up to a quarter, or by 0.04 × 10²¹ V/m² where it is small.", "Where the asymmetry is near 1, Vzz's sign and axis say little."]}, "run_times": {"this_property": ["r²SCAN single point with electric field gradients (11 atoms, 980 k-points): 12 s on 16 vCPUs (AMD EPYC).", "r²SCAN single point with electric field gradients (11 atoms, 525 k-points): 23 s on 4 vCPUs (AMD EPYC).", "Together these used 4.7 vCPU-minutes."]}}